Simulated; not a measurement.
{"formula": "GaTe", "space_group": "P6_3/mmc", "property": "point defect", "of": {"defect": "Br on Te's site"}, "method": {"name": "HSE06 supercell at one k-point, with the atoms held where r²SCAN+rVV10 left them after a search in PBEsol, and corrected for its size", "program": "VASP 6.6.1, with our DFT code for the band gap and the permittivities, and pydefect 0.10.1 for the correction", "known_error": "Twenty donors' levels were 0.13 eV from measured ones on average, but the eight deeper than 0.1 eV were 0.3 off and the worst 1.2."}, "notes": ["Charges from +1 to −1 were calculated, in a supercell of 56 atoms whose images lie 10.8 Å apart. There, at one mean-value k-point, away from Γ, VASP relaxed ten defect structures with PBEsol, and then, with r²SCAN+rVV10, the best at each charge that the defect held. A relaxation stops, often at its first step in the second functional, once it is predicted to gain under 4 meV more in the first or 8 meV in the second, and that gain is counted. One that runs out of steps may have up to 50 meV left. The size correction (after Kumagai and Oba) uses a static permittivity of 7.1 to 11.5 by axis.", "Only the nearest neighbours are listed, so longer bonds may be left out.", "The remaining notes are on the crystal's structure and ground state.", "Without spin–orbit coupling, a narrow gap in r²SCAN+rVV10 of a compound of Sb, Te, Hg or Tl can be too wide as well as too narrow."], "values": {"host_band_gap_eV": 0.89, "stable_charges": [1, -1], "transition_levels": [{"charges": "+1/-1", "above_valence_band_eV": 0.74, "below_conduction_band_eV": 0.15}]}, "structure": {"cell": {"a": 4.068, "c": 16.986}, "sites": [["Ga", "4f", "1/3", "2/3", 0.1786], ["Te", "4f", "1/3", "2/3", 0.6044]], "relaxed_in": "r²SCAN+rVV10", "starting_structure": "a calculated one from the Materials Project"}, "ground_state": {"method": "r²SCAN+rVV10", "program": "our DFT code", "energy_above_hull_meV_per_atom": 0, "magnetic_order": "none"}, "notes_on_the_results": {"notes": ["VASP then ran HSE06 on three of the defect's structures and on the perfect cell, with the atoms held. Those are the states that were stable in r²SCAN or might become so, and the hybrid hasn't tested any other charge. The valence-band top is the perfect cell's highest level, moved by r²SCAN's step from its k-point to the true top, and the gap of 0.9 eV is HSE06's by our DFT code. These values leave out spin–orbit coupling, which narrows the ground state's gap by 0.09 eV.", "As the Fermi level rises through the gap, the defect's charge goes from +1 to −1. (+1/−1) lies 0.74 eV above the valence-band top and 0.15 eV below the conduction-band bottom. It takes more than one electron at once (negative U), and there the charge 0 lies 0.11 eV higher by a hydrogen-like estimate.", "Counting from the valence-band top, the study from r²SCAN+rVV10's energies, in the same gap, has (+1/−1) at 0.64 eV.", "At a charge of +1, it has 3 Ga at 2.67 to 2.70 Å, where Te had 3 Ga at 2.66 Å, and lies 0.4 Å off the site. At a charge of −1, it has 2 Ga at 2.55 Å, where Te had 3 Ga at 2.66 Å, and lies 0.3 Å off the site, and one Ga atom has moved 1.7 Å away from the defect's site."]}, "run_times": {"this_property": ["Our DFT code, r²SCAN single point, 2 runs (8 atoms): 8 s (72 k-points) and 10 s (243 k-points) on 4 vCPUs (AMD EPYC).", "Our DFT code, r²SCAN single point with band energies, 4 runs (8 atoms): from 7 s (98 k-points, bands at 4 k-points) to 18 s (128 k-points, bands at 79 k-points) on 4 vCPUs (AMD EPYC), summing to 44 s.", "Our DFT code, HSE06 single point with band energies (8 atoms, 98 k-points, bands at 1 k-point): 41 s on 16 vCPUs (AMD EPYC).", "Our DFT code, r²SCAN DFPT Γ-point phonons, permittivity and Born charges with their ground state (8 atoms, 128 k-points, 432-point k-mesh for the density and further k-points of its own for the field's response): 47 s on 16 vCPUs (AMD EPYC).", "pydefect, finite-size charge corrections, 11 runs: 2 to 3 s each on 4 vCPUs (Intel Xeon), summing to 23 s.", "Its runs, timed or not, include those on the perfect crystal, and the semilocal search for the defect's structures."]}}